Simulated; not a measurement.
{"formula": "Bi2O2S", "space_group": "I4/mmm", "property": "point defect", "of": {"defect": "O vacancy"}, "method": {"name": "HSE06 supercell at one k-point, with the atoms held where r²SCAN left them after a search in PBEsol, and corrected for its size", "program": "VASP 6.6.1, with our DFT code for the band gap and the permittivities, and pydefect 0.10.1 for the correction", "known_error": "Seven anion vacancies' levels were 0.5 eV from measured ones on average."}, "notes": ["The remaining notes are on the crystal's structure and ground state.", "Without spin–orbit coupling, the gap in r²SCAN of a compound of Pb, Bi or Po can be far wider than the real one, as it is in PbTe and Bi₂Te₃.", "With spin–orbit coupling a gap in r²SCAN is usually too narrow, so it needn't be nearer the real one than the gap without."], "caution": "Some of these results are doubtful; see the notes after them.", "structure": {"cell": {"a": 3.839, "c": 12.029}, "sites": [["Bi", "4e", 0, 0, 0.356], ["O", "4d", 0, 0.5, 0.25], ["S", "2a", 0, 0, 0]], "relaxed_in": "r²SCAN", "starting_structure": "a calculated one from the Alexandria database"}, "values": {"host_band_gap_eV": 1.55, "stable_charges": [2, 0], "further_charges_may_be_stable": true, "transition_levels": [{"charges": "+2/0", "above_valence_band_eV": 1.51, "below_conduction_band_eV": 0.05}]}, "ground_state": {"method": "r²SCAN", "program": "our DFT code", "energy_above_hull_meV_per_atom": 0, "magnetic_order": "none"}, "notes_on_the_results": {"notes": ["By its imaginary polar vibration the perfect crystal would distort at 0 K, and these numbers are for the undistorted form.", "Charges from +2 to 0 were calculated, in a supercell of 60 atoms whose images lie 10.9 Å apart. There, at one mean-value k-point, away from Γ, VASP relaxed six defect structures with PBEsol, and then, with r²SCAN, the best at each charge that the defect held. A relaxation stops, often at its first step in the second functional, once it is predicted to gain under 4 meV more in the first or 8 meV in the second, and that gain is counted. One that runs out of steps may have up to 50 meV left. The size correction (after Kumagai and Oba) uses a static permittivity taken as over 200. In our DFT code's perturbation theory with r²SCAN a polar vibration is imaginary, at 36i cm⁻¹, so the crystal has no static permittivity of its own, and that vibration is taken as real and very soft.", "VASP then ran HSE06 on three of the defect's structures and on the perfect cell, with the atoms held. Those are the states that were stable in r²SCAN or might become so, and the hybrid hasn't tested any other charge. The valence-band top is the perfect cell's highest level, moved by r²SCAN's step from its k-point to the true top, and the gap of 1.6 eV is HSE06's by our DFT code. These values leave out spin–orbit coupling, which narrows the ground state's gap by 0.27 eV.", "As the Fermi level rises through the gap, the defect's charge goes from +2 to 0. (+2/0) lies 1.51 eV above the valence-band top and 0.05 eV below the conduction-band bottom. It takes more than one electron at once, but there the charge +1 lies 0.04 eV higher by a hydrogen-like estimate, so near that a negative U isn't shown. No negative state was found to be stable in the gap.", "Counting from the valence-band top, the study from r²SCAN's energies, in the same gap, has (+2/0) at 1.52 eV.", "At a charge of +2, its 4 nearest Bi (at first 2.30 Å away) move about 0.3 Å outwards, and its 4 nearest O (at first 2.71 Å away) move about 0.05 Å inwards. At a charge of 0, its 4 nearest Bi (at first 2.30 Å away) move by up to 0.3 Å outwards and 0.3 Å inwards, and its 4 nearest O (at first 2.71 Å away) move by under 0.05 Å on average.", "No run was made at a negative charge, since the search stops where PBEsol shows no level of the defect's own for more electrons, so such a state isn't ruled out.", "Another form of this crystal is 3 meV per atom lower, so this one may be unstable to a distortion that this supercell can't hold."]}, "run_times": {"this_property": ["Our DFT code, r²SCAN single point, 2 runs (5 atoms): 5 s (100 k-points) and 6 s (400 k-points) on 4 vCPUs (AMD EPYC).", "Our DFT code, HSE06 single point with band energies (5 atoms, 147 k-points, bands at 6 k-points): 42 s on 16 vCPUs (AMD EPYC).", "Our DFT code, r²SCAN single point with band energies (5 atoms, 243 k-points, bands at 4 k-points): 6 s on 4 vCPUs (AMD EPYC).", "Our DFT code, r²SCAN DFPT Γ-point phonons, permittivity and Born charges with their ground state (5 atoms, 147 k-points, 784-point k-mesh for the density and further k-points of its own for the field's response): 39 s on 4 vCPUs (AMD EPYC).", "Our DFT code, r²SCAN DFPT Γ-point phonons with their ground state (5 atoms, 800 k-points): 16 s on 16 vCPUs (AMD EPYC).", "pydefect, finite-size charge corrections, 8 runs: 2 to 3 s each on 4 vCPUs (AMD EPYC), summing to 19 s.", "Its runs, timed or not, include those on the perfect crystal, and the semilocal search for the defect's structures."]}}